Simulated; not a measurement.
{"formula": "Sr2RhSbO6", "space_group": "P2_1/c", "property": "point defect", "of": {"defect": "N on O's site", "site": ["O", "4e", 0.3238, 0.0086, 0.255]}, "method": {"name": "HSE06 supercell at one k-point, with the atoms held where r²SCAN left them after a search in PBEsol, and corrected for its size", "program": "VASP 6.6.1, with our DFT code for the band gap and the permittivities, and pydefect 0.10.1 for the correction"}, "notes": ["Only the nearest neighbours are listed, so longer bonds may be left out."], "caution": "Some of these results are doubtful; see the notes after them.", "values": {"host_band_gap_eV": 2.03, "transition_levels": [{"charges": "0/-1", "above_valence_band_eV": 1.56, "below_conduction_band_eV": 0.47}]}, "structure": {"cell": {"a": 5.649, "b": 5.61, "c": 9.743, "beta": 125.35}, "sites": [["Sr", "4e", 0.2438, 0.0292, 0.7491], ["Rh", "2a", 0, 0, 0], ["Sb", "2d", 0.5, 0, 0.5], ["O", "4e", 0.1867, 0.2125, 0.464], ["O", "4e", 0.253, 0.7211, 0.464], ["O", "4e", 0.3238, 0.0086, 0.255]], "relaxed_in": "r²SCAN", "starting_structure": "a calculated one from the Alexandria database"}, "ground_state": {"method": "r²SCAN", "program": "our DFT code", "energy_above_hull_meV_per_atom": 19, "magnetic_order": "none"}, "notes_on_the_results": {"notes": ["Charges from +1 to −1 were calculated, in a supercell of 80 atoms whose images lie 11.2 Å apart. There, at one mean-value k-point, away from Γ, VASP relaxed ten defect structures with PBEsol, and then, with r²SCAN, the best at each charge that the defect held. A relaxation stops, often at its first step in the second functional, once it is predicted to gain under 4 meV more in the first or 8 meV in the second, and that gain is counted. One that runs out of steps may have up to 50 meV left. The size correction (after Kumagai and Oba) uses a static permittivity of 14.4 to 15.7 by axis. Of three sites it is on the one that is lowest at a charge of −1, by 0.00 and 0.07 eV in PBEsol. Its other charges were started only there, and on another site its levels may differ.", "VASP then ran HSE06 on four of the defect's structures and on the perfect cell, with the atoms held. Those are the states that were stable in r²SCAN or might become so, and the hybrid hasn't tested any other charge. The valence-band top is the perfect cell's highest level, moved by r²SCAN's step from its k-point to the true top, and the gap of 2.0 eV is HSE06's by our DFT code. These values leave out spin–orbit coupling, which narrows the ground state's gap by 0.04 eV.", "As the Fermi level rises through the gap, the defect's charge goes from 0 to −1. (0/−1) lies 1.56 eV above the valence-band top and 0.47 eV below the conduction-band bottom. No positive state was found to be stable in the gap (though the crossing (+1/0) lies only 0.16 eV inside the valence band).", "Counting from the valence-band top, the study from r²SCAN's energies, in the same gap, has (+1/0) at 0.76 eV; (0/−1) at 1.69 eV. Not all of that study's levels are settled.", "At a charge of −1, it has 1 Sb at 1.98 Å, 1 Rh at 1.99 Å and 2 Sr at 2.43 to 2.69 Å, where O had 1 Sb at 1.99 Å, 1 Rh at 2.06 Å and 2 Sr at 2.47 to 2.63 Å. At a charge of 0, with one unpaired electron and 88% of the atoms' spin on one N and one Rh, it has 1 Rh at 1.91 Å, 1 Sb at 2.06 Å and 2 Sr at 2.50 to 2.72 Å, where O had 1 Sb at 1.99 Å, 1 Rh at 2.06 Å and 2 Sr at 2.47 to 2.63 Å.", "At a charge of +1, HSE06 leaves a force of 1.6 eV/Å, net of any in the perfect cell, on an atom of a localised state that misses being stable by 0.16 eV, so that state might gain up to some tenths of an eV by relaxing.", "This method has missed carriers that trap themselves on low-spin Co in its oxides, so it may miss one on Rh here, and a level near a band edge may in truth be deeper. Not every starting structure settled in the search for a distortion that traps a hole at a charge of −1, so a lower state at a charge of 0 may have been missed.", "The remaining notes are on the crystal's structure and ground state.", "In our tests on compounds of Rh, Ir, Pd, Pt or Au with oxygen or a halogen, so narrow a gap in r²SCAN was typically 45 to 65% narrower than HSE06's, which may itself be too wide."], "on_the_method": {"known_error": "Only two deep acceptors' levels were checked, which were 0.06 and 0.13 eV deeper than measured."}}, "run_times": {"this_property": ["Our DFT code, r²SCAN single point (20 atoms, 36 k-points): 11 s on 4 vCPUs (Intel Xeon).", "Our DFT code, HSE06 single point with band energies (20 atoms, 75 k-points, bands at 1 k-point): 3.1 min on 16 vCPUs (Intel Xeon).", "Our DFT code, r²SCAN single point with band energies (20 atoms, 80 k-points, bands at 4 k-points): 16 s on 4 vCPUs (Intel Xeon).", "Our DFT code, r²SCAN DFPT Γ-point phonons, permittivity and Born charges with their ground state (20 atoms, 96 k-points, further k-points of its own for the field's response): 2.6 min on 16 vCPUs (Intel Xeon).", "pydefect, finite-size charge corrections, 18 runs: 2 to 3 s each on 4 vCPUs, summing to 43 s.", "Its runs, timed or not, include those on the perfect crystal, and the semilocal search for the defect's structures."]}}